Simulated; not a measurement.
{"formula": "Bi5CuS8", "space_group": "C2", "property": "Bader charges", "method": {"name": "r²SCAN, with Bader's analysis of the density", "program": "our DFT code", "known_error": "In our tests on over 100 crystals, our DFT code's and VASP's mean charges of an element differed by 0.01 e in the median, and by about 0.3 e at most, in perchlorates, where our DFT code's match a calculation with all the electrons."}, "notes": ["Sites are numbered by element in the order of the structure's list, and are given only where an element's atoms differ by 0.05 e or more.", "A Bader charge is not an oxidation state: in a salt it's usually smaller, and in an alloy it also counts how the atoms share the space.", "Our own script averages the atoms' charges, and gives any maximum of the density on a bond between two like atoms of a non-metal or metalloid to those atoms.", "The values leave out spin–orbit coupling.", "The remaining notes are on the crystal's structure and ground state.", "r²SCAN puts Cu's and Ag's filled d levels too high, so such a compound's gap is typically 0.6 to 1.1 eV too narrow, and can close.", "With spin–orbit coupling a gap in r²SCAN is usually too narrow, so it needn't be nearer the real one than the gap without."], "values": {"mean_charges_e": {"Bi": 1.33, "Cu": 0.6, "S": -0.91}, "charges_of_unlike_sites_e": {"Bi1": 1.36, "Bi2": 1.33, "Bi3": 1.31, "S1": -0.9, "S2": -0.83, "S3": -0.88, "S4": -1.01}, "mean_basin_volumes_Å3": {"Bi": 23.2, "Cu": 13.7, "S": 27.1}}, "structure": {"cell": {"a": 13.155, "b": 4.054, "c": 14.283, "beta": 114.47}, "sites": [["Bi", "2a", 0, 0, 0], ["Bi", "4c", 0.1561, 0.5033, 0.8447], ["Bi", "4c", 0.2154, 0.5461, 0.3655], ["Cu", "2b", 0, 0.7221, 0.5], ["S", "4c", 0.0061, 0.9959, 0.8052], ["S", "4c", 0.1259, 1.0018, 0.4523], ["S", "4c", 0.1424, 0.5185, 0.6531], ["S", "4c", 0.1631, 0.4933, 0.0681]], "relaxed_in": "r²SCAN", "starting_structure": "a calculated one from the Materials Project"}, "ground_state": {"method": "r²SCAN", "program": "our DFT code", "energy_above_hull_meV_per_atom": 11, "magnetic_order": "none"}, "run_times": {"this_property": ["Our DFT code, r²SCAN single point with Bader charges (14 atoms, 135 k-points): 17 s on 16 vCPUs (AMD EPYC)."]}}